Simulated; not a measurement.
{"formula": "TaCoGa", "space_group": "P-62m", "property": "relaxed structure and formation energy", "method": {"name": "r²SCAN", "program": "dft", "known_error": "On magnetic metals in our tests, it missed measured formation enthalpies by 0.08 eV per atom and volumes by 2% on average. Its competing phases and elements may have used any of our builds. Put on one zero, their energies agreed within 0.13 meV per atom in nine of ten, but about one magnetic run in fifty ended in another state."}, "notes": ["The hull is built from a list of measured and predicted phases of these elements, in the same method. Most of those were relaxed by a learned potential and then loosely by DFT, which in a few left the potential's cell as it was.", "In our tests the cohesive energies of 22 transition metals missed by 0.4 eV per atom on average, and a compound carries its elements' errors in proportion.", "The states at the Fermi level are averaged over about 0.1 eV.", "A label such as Co1 counts that element's sites, in the structure's order.", "The formation energy is relative to bcc Ta, ferromagnetic fcc Co (lower in r²SCAN than its usual form) and α-Ga.", "Our list of phases has no other structure of this formula, so none was compared.", "r²SCAN puts the magnetic metals Cr, Fe and Co too low in energy beside many of their compounds, so one that has been made can seem unstable, most of all where that element is among its competing phases. In our tests, the formation energies of CoSb, Co₂P, Zr₂Co, HfCo₂, FeGe, FeSi and Cr₃Si lay about 0.1 to 0.2 eV per atom above measured ones, but those of Pt's alloys with Cr or Fe (CrPt₃, FePt, FePt₃ and Fe₃Pt) lay about as far below.", "r²SCAN can give a metal moments that are too large, or that the real one lacks, and can choose the wrong order."], "structure": {"cell": {"a": 6.917, "c": 3.039}, "sites": [["Ta", "3f", 0.3852, 0, 0], ["Co", "1a", 0, 0, 0], ["Co", "2d", "1/3", "2/3", 0.5], ["Ga", "3g", 0.724, 0, 0.5]], "relaxed_in": "r²SCAN", "before_relaxation": {"source": "a calculated one from the Alexandria database", "space_group": "P-62m", "cell": {"a": 6.941, "c": 3.063}, "sites": [["Ta", "3f", 0.3841, 0, 0], ["Co", "1a", 0, 0, 0], ["Co", "2d", "1/3", "2/3", 0.5], ["Ga", "3g", 0.7239, 0, 0.5]]}}, "values": {"formation_energy_eV_per_atom": -0.3, "energy_above_hull_meV_per_atom": 54, "cohesive_energy_eV_per_atom": 5.47, "band_gap_eV": 0.0, "states_at_fermi_level_per_eV_per_atom": 0.07, "unenhanced_sommerfeld_coefficient_mJ_per_K2_per_mol_of_atoms": 0.17, "density_g_per_cm3": 12.25, "volume_Å3_per_atom": 13.99, "magnetic_order": "ferromagnetic", "kind_of_order_is_decided_in_this_method": true, "net_moment_μB_per_formula_unit": 0.99, "formation_energy_with_spin_orbit_eV_per_atom": -0.301, "band_gap_with_spin_orbit_eV": 0.0, "states_at_fermi_level_with_spin_orbit_per_eV_per_atom": null, "dimensions_of_bonding": 3, "is_polar": false, "nearest_neighbours_Å": {"Co–Ga": 2.44, "Ta–Co": 2.63}, "neighbours": {"Ta": "5 Co (4 at 2.63 and 1 at 2.66 Å), 6 Ga (2 at 2.79 and 4 at 2.82 Å) and 2 Ta at 3.04 Å", "Co1": "6 Ga at 2.44 Å and 3 Ta at 2.66 Å", "Co2": "3 Ga at 2.53 Å, 6 Ta at 2.63 Å and 2 Co at 3.04 Å", "Ga": "4 Co (2 at 2.44 and 2 at 2.53 Å), 6 Ta (2 at 2.79 and 4 at 2.82 Å) and 2 Ga at 3.04 Å"}, "lowest_mixture_of_other_formulas": [{"formula": "Co2TaGa", "space_group": "Fm-3m", "share_of_atoms": 0.593, "formation_energy_eV_per_atom": -0.37, "structure_is_from": "the Materials Project"}, {"formula": "Ta2CoGa3", "space_group": "P6_3/mmc", "share_of_atoms": 0.222, "formation_energy_eV_per_atom": -0.306, "structure_is_from": "Alexandria"}, {"formula": "Ta3Ga2", "space_group": "P4/mbm", "share_of_atoms": 0.185, "formation_energy_eV_per_atom": -0.364, "structure_is_from": "the Materials Project"}], "energy_above_that_mixture_meV_per_atom": 54}, "notes_on_the_results": {"notes": ["DFT reaches this structure both by itself and after a learned potential has taken the relaxation's first steps. No distortion of lower symmetry was looked for, except any that an order of spins or orbitals brings, so the crystal may be unstable against one.", "The values with spin–orbit coupling rest on a further run, with no atom moved and the spins started along c. All the others leave it out. The states vary steeply with energy near the Fermi level, so their average can be far from the density at that level itself.", "The relaxed crystal is itself among the listed phases, one from Alexandria.", "It has no gap, as the valence and conduction bands overlap, by at least 0.28 eV.", "With spin–orbit coupling it has no gap, as the valence and conduction bands, of both spins together, overlap by at least 0.20 eV. Without it there is none, as they overlap by at least 0.23 eV. The two overlaps come from different k-points, so a change in them needn't all be the coupling's."]}, "run_times": {"relaxation_and_ground_state": ["The learned potential PET-OMat, first guess at the structure, which DFT may not use (9 atoms): 15 s on 4 vCPUs (Intel Xeon).", "r²SCAN single point, 11 runs (9 atoms): from 12 s (468 k-points, light settings) to 49 s (784 k-points, spin-polarised) on 4 vCPUs (AMD EPYC), summing to 4.6 min.", "r²SCAN single point, 3 runs (spin-polarised, light settings): from 26 s (18 atoms, 234 k-points) to 1.9 min (36 atoms, 156 k-points) on 16 vCPUs (AMD EPYC), summing to 2.8 min.", "r²SCAN relaxation, 4 runs (spin-polarised): from 13 s (9 atoms, 432 k-points, 2 steps) to 30 s (18 atoms, 6×6×6 k-mesh, 6 steps) on 16 vCPUs (AMD EPYC), summing to 78 s.", "r²SCAN relaxation (9 atoms, 144 k-points, spin-polarised, 4 steps): 27 s on 4 vCPUs (AMD EPYC).", "r²SCAN single point, 4 runs (18 atoms, spin-polarised, light settings): from 80 s (252 k-points) to 2.4 min (324 k-points) on 16 vCPUs (AMD EPYC), summing to 7.8 min.", "r²SCAN single point with band energies, 3 runs (9 atoms, 784 k-points, spin-polarised): from 18 s (bands at 30 k-points) to 39 s (bands at 480 k-points) on 16 vCPUs (AMD EPYC), summing to 83 s.", "r²SCAN single point with band energies, 3 runs (9 atoms, 784 k-points, spin-polarised): from 40 s (bands at 15 k-points) to 48 s (bands at 23 k-points) on 4 vCPUs (AMD EPYC), summing to 2.2 min.", "r²SCAN single point with density of states (9 atoms, 250 k-points, 2,000-point k-mesh for the density of states, spin-polarised): 19 s on 16 vCPUs (AMD EPYC).", "r²SCAN+SOC single point with density of states (9 atoms, 250 k-points, 2,000-point k-mesh for the density of states): 43 s on 16 vCPUs (AMD EPYC).", "r²SCAN+SOC single point with band energies (9 atoms, 250 k-points, bands at 17 k-points): 23 s on 16 vCPUs (AMD EPYC).", "Together these used 4.4 vCPU-hours."]}}